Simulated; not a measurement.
{"formula": "Ba3Au2Al9", "space_group": "Immm", "property": "optical response and colour of a metal", "method": {"name": "r²SCAN", "program": "dft", "known_error": "In our tests on 21 metals, its reflectance near 633 nm missed the measured one by 4 percentage points in the median, but by 19 to 28 in copper, TiN and AuAl₂, and in an earlier test by 38 in VN."}, "notes": ["The spectrum is that of independent particles, without local fields or spin–orbit coupling. The free electrons' damping isn't calculated, but taken as 0.1 eV. The transitions between bands are smeared by 0.1 eV, and their lifetimes, which would smooth peaks and dips, are left out.", "A reflectance is a flat surface's at normal incidence, and the colour is that of its mirror reflection in daylight. They and ε are means over polarisations. The film is free-standing and has that mean ε, and the sunlight is AM1.5G. The sphere is far smaller than the wavelength, and a value for a range is a mean over photon energy. The dip is the lowest clear local minimum from 390 to 750 nm, and its place is only rough.", "The lowest plasmon is taken as the first energy at which ε₁ rises through zero with an ε₂ under 2, or under 5 if that zero is sharp. The strongest peak of energy loss can lie far higher. Over 8 eV ε₁ often grazes zero, so the plasmon can be many eV wide, and another zero could have counted. Its energy hasn't been tested against measurement."], "caution": "The crystal's structure or ground state is in some doubt; see the notes after the results.", "structure": {"cell": {"a": 4.413, "b": 12.008, "c": 12.854}, "sites": [["Ba", "2a", 0, 0, 0], ["Ba", "4i", 0, 0, 0.2972], ["Au", "4h", 0, 0.2241, 0.5], ["Al", "2d", 0.5, 0, 0.5], ["Al", "8l", 0, 0.302, 0.1083], ["Al", "8l", 0, 0.3095, 0.314]], "relaxed_in": "r²SCAN", "starting_structure": "a guess, made by putting other elements into a known structure and scaling its cell"}, "values": {"unscreened_plasma_energy_of_free_electrons_eV": 3.0, "least_unscreened_plasma_energy_over_polarisations_eV": 2.67, "polarisation_of_plasmon_and_onset": "along a", "lowest_plasmon_eV": 11.41, "interband_onset_eV": null, "reflectance_percent": {"450 nm": 61, "550 nm": 59, "633 nm": 55, "650 nm": 55}, "permittivity_at_633_nm": {"ε1": 3.5, "ε2": 25}, "dip_in_reflectance": {"wavelength_nm": 720, "reflectance_percent": 53}, "interband_ε2": {"0.5 eV": 53, "0.75 eV": 46, "1 eV": 30, "1.25 eV": 27, "1.5 eV": 25, "2 eV": 25, "3 eV": 12, "5 eV": 5.0}, "colour_CIELAB": {"L*": 81, "a*": -2, "b*": -2, "C*": 3}, "sunlight_absorbed_by_an_opaque_piece_percent": 41, "daylight_through_a_10_nm_film_percent": 17, "width_of_hyperbolic_range_eV": 0.0, "absorption_of_a_small_sphere_in_water_um2_per_um3": {"400 to 700 nm": 14, "700 to 1350 nm": 5.3}, "mean_interband_ε2_from_800_to_2500_nm": 35}, "ground_state": {"method": "r²SCAN", "program": "dft", "energy_above_hull_meV_per_atom": 104, "magnetic_order": "none"}, "notes_on_the_results": {"notes": ["The free electrons' plasma energy is 3.00 eV (3.3 along a, 3.0 along b and 2.7 along c). The plasmon is given for light polarised along a, where the crystal conducts best. That polarisation's ε₁ first rises through zero at 0.70 eV, but with an ε₂ of 41 that is too damped to count as a plasmon. The lowest zero that is sharp, or has little loss, is the plasmon at 11.41 eV.", "For light polarised along a, the ε₂ of the transitions between bands is already over 1 at 0.3 eV, the lowest energy that is looked at, so no onset is given. A clear window, in which it stays under 1 just above the plasmon, is looked for only where the plasmon lies under 5 eV.", "At 633 nm, depending on the polarisation, it reflects 57% along a, 52% along b and 57% along c, a contrast of 5 points.", "The absorption of a small sphere of it in water has no strong, clear peak between 0.5 and 5 eV, but rises to 104 μm² per μm³ by 5 eV. The sphere's plasmon needs ε₁ near −3.5 and a small ε₂.", "From 0.70 eV to 1.67 eV, ε₁ is negative for one polarisation and positive for another, and that is the widest of several such stretches. But to count as hyperbolic it has to be larger in size than ε₂ in both, and no such range is 0.05 eV wide. Within that stretch it comes nearest at 1.40 eV, where ε is 3.6 + 24i along a, −2.5 + 22i along b and 4.9 + 35i along c.", "The remaining notes are on the crystal's structure and ground state.", "The crystal's relaxation moved far from the starting structure."]}, "run_times": {"this_property": ["r²SCAN single point with independent-particle optics (14 atoms, 180 k-points, 90-point k-mesh for the optics, 159 bands, k·p interpolation between the k-points): 1.7 min on 4 vCPUs (AMD EPYC)."]}}